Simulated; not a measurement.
{"formula": "K3Sr(CO3)(PO4)", "space_group": "P2_1/m", "property": "electric field gradients and quadrupole couplings", "method": {"name": "r²SCAN", "program": "dft", "known_error": "In our tests on 74 crystals, 83 quadrupole couplings of various elements lay typically 10% from the measured ones, and within 25% four times in five, though small ones can be far off."}, "notes": ["The gradients are for atoms at rest. Vzz is the tensor's principal value of largest size. A coupling is the size of eQVzz/h, for the isotope's tabulated quadrupole moment Q (Stone, IAEA, INDC(NDS)-0833, 2021). A site's number counts its element's sites in the structure's order.", "The remaining notes are on the crystal's structure and ground state.", "The gap in r²SCAN is typically 20 to 30% too narrow, by our tests."], "caution": "Some of these results are doubtful; see the notes after them.", "structure": {"cell": {"a": 5.603, "b": 7.459, "c": 9.993, "beta": 91.01}, "sites": [["K", "2e", 0.2426, 0.25, 0.4178], ["K", "4f", 0.2531, 0.5027, 0.7495], ["Sr", "2e", 0.7745, 0.25, 0.8778], ["C", "2e", 0.7489, 0.25, 0.5748], ["P", "2e", 0.2994, 0.25, 0.0906], ["O", "2e", 0.2083, 0.25, 0.9431], ["O", "2e", 0.5551, 0.25, 0.6436], ["O", "2e", 0.5757, 0.25, 0.0905], ["O", "2e", 0.7383, 0.25, 0.4461], ["O", "2e", 0.9536, 0.25, 0.6368], ["O", "4f", 0.2128, 0.0812, 0.1657]], "relaxed_in": "r²SCAN", "starting_structure": "a calculated one from the Materials Project"}, "values": {"sites": {"K1": {"Vzz_1e21_V_per_m2": 4.32, "asymmetry": 0.24, "Vzz_axis": "along b", "isotope": "39K", "quadrupole_coupling_size_MHz": 6.3, "highest_NQR_line_MHz": 3.18}, "K2": {"Vzz_1e21_V_per_m2": -1.36, "asymmetry": 0.99, "isotope": "39K", "quadrupole_coupling_size_MHz": 1.98, "highest_NQR_line_MHz": 1.14}, "Sr": {"Vzz_1e21_V_per_m2": 6.13, "asymmetry": 0.4, "isotope": "87Sr", "quadrupole_coupling_size_MHz": 45.2, "highest_NQR_line_MHz": 7.44}, "C": {"Vzz_1e21_V_per_m2": 3.1, "asymmetry": 0.04}, "P": {"Vzz_1e21_V_per_m2": 0.33, "asymmetry": 0.24}, "O1": {"Vzz_1e21_V_per_m2": 8.2, "asymmetry": 0.18, "isotope": "17O", "quadrupole_coupling_size_MHz": 5.08, "highest_NQR_line_MHz": 1.51}, "O2": {"Vzz_1e21_V_per_m2": 11.9, "asymmetry": 0.92, "isotope": "17O", "quadrupole_coupling_size_MHz": 7.4, "highest_NQR_line_MHz": 1.98}, "O3": {"Vzz_1e21_V_per_m2": 8.21, "asymmetry": 0.01, "isotope": "17O", "quadrupole_coupling_size_MHz": 5.08, "highest_NQR_line_MHz": 1.52}, "O4": {"Vzz_1e21_V_per_m2": -12.0, "asymmetry": 0.97, "isotope": "17O", "quadrupole_coupling_size_MHz": 7.4, "highest_NQR_line_MHz": 1.97}, "O5": {"Vzz_1e21_V_per_m2": 11.9, "asymmetry": 0.96, "isotope": "17O", "quadrupole_coupling_size_MHz": 7.39, "highest_NQR_line_MHz": 1.97}, "O6": {"Vzz_1e21_V_per_m2": 8.15, "asymmetry": 0.07, "isotope": "17O", "quadrupole_coupling_size_MHz": 5.04, "highest_NQR_line_MHz": 1.51}}}, "ground_state": {"method": "r²SCAN", "program": "dft", "energy_above_hull_meV_per_atom": 28, "magnetic_order": "none"}, "notes_on_the_results": {"notes": ["Where the asymmetry is near 1, Vzz's sign and axis say little."]}, "run_times": {"this_property": ["r²SCAN single point with electric field gradients (26 atoms, 96 k-points): 15 s on 16 vCPUs (Intel Xeon)."]}}